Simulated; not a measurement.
{"formula": "SrRh2O4", "space_group": "Pnma", "property": "orbital make-up of the electronic states", "method": {"name": "r²SCAN, with Löwdin's projections of the states", "program": "our DFT code", "known_error": "In our tests on 61 crystals, our DFT code and VASP agreed within 0.05 eV on a centre and 1 point on a share nine times in ten, but another choice of orbitals often changes a share by 10 to 60% of itself, and typically moves a centre by 0.1 eV, or by 0.3 for an early metal's d and 0.7 for a metal's p."}, "notes": ["Our DFT code projects the states on free atoms' orbitals, made orthogonal by Löwdin's method, and our own script averages over energy, so counts and shares are approximate.", "A shell's centre is the mean energy of the middle 80% of its filled states, over all its element's atoms, and its marks are the means around their 10% and 90% points. Its count includes its share of the bonds, so a formally empty shell has one too.", "What a shell has below the lowest energy that is counted, as in the 2s bands of N, O and F, is left out, so its count can be short.", "Energies are from the valence-band top, and states are counted down to −12 eV. A shell may have gaps between its marks, so its centre is a mean and needn't be a level. Weight in a distant band can pull a mark far out, and the centre too.", "The shares of the highest filled and the lowest empty state are means over any states that are degenerate with them. Those within 0.3 eV can differ, since a flatter band nearby can outweigh that state.", "The rest of the states lies in shells that aren't named, such as most elements' outer s, or in no orbital, as between the atoms. Most metals' empty p shells aren't projected on, so their neighbours' counts and shares take in part of that weight.", "The empty d shell of Sr is projected on for the shares, and not for the counts.", "The d shell of Sr is wide enough to take in part of the neighbours' states, so its weight in the filled states can be too high."], "caution": "The crystal's structure or ground state is in some doubt; see the notes after the results.", "structure": {"cell": {"a": 9.256, "b": 3.168, "c": 10.967}, "sites": [["Sr", "4c", 0.2369, 0.25, 0.1612], ["Rh", "4c", 0.0557, 0.25, 0.3868], ["Rh", "4c", 0.087, 0.25, 0.9015], ["O", "4c", 0.08, 0.25, 0.5728], ["O", "4c", 0.3058, 0.25, 0.842], ["O", "4c", 0.385, 0.25, 0.5212], ["O", "4c", 0.4657, 0.25, 0.2892]], "relaxed_in": "r²SCAN", "starting_structure": "a calculated one from the Alexandria database"}, "values": {"filled_shells": {"Rh 4d": {"electrons_per_atom": 7.3, "centre_eV": -2.68, "lower_mark_eV": -6.4, "upper_mark_eV": -0.6}, "O 2p": {"electrons_per_atom": 5.0, "centre_eV": -4.56, "lower_mark_eV": -6.6, "upper_mark_eV": -1.5}}, "shares_within_0.3_eV_of_the_valence_band_top_percent": {"Rh 4d": 60, "O 2p": 36, "Sr 4d": 1, "the rest": 2}, "shares_within_0.3_eV_of_the_conduction_band_bottom_percent": {"Rh 4d": 68, "O 2p": 18, "Sr 4d": 2, "the rest": 12}, "shares_of_the_highest_filled_state_percent": {"Rh 4d": 59, "O 2p": 35, "Sr 4d": 2, "the rest": 3}, "shares_of_the_lowest_empty_state_percent": {"Rh 4d": 70, "O 2p": 14, "Sr 4d": 1, "the rest": 16}}, "ground_state": {"method": "r²SCAN", "program": "our DFT code", "energy_above_hull_meV_per_atom": 0, "magnetic_order": "none"}, "notes_on_the_results": {"notes": ["The remaining notes are on the crystal's structure and ground state.", "In our tests on compounds of Rh, Ir, Pd, Pt or Au with oxygen or a halogen, so narrow a gap in r²SCAN was typically 45 to 65% narrower than HSE06's, which may itself be too wide."]}, "run_times": {"this_property": ["Our DFT code, r²SCAN single point with density of states, 2 runs (28 atoms, 108 k-points, 540-point k-mesh for the density of states): 52 to 60 s each on 16 vCPUs (AMD EPYC).", "Of these, the runs added for the analysis of the shells (methods run: r²SCAN) used 14 vCPU-minutes.", "Of these, the runs added for the analysis of the band edges (methods run: r²SCAN) used 16 vCPU-minutes.", "A calculation may also rest on runs that weren't added for it."]}}